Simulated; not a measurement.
{"formula": "C2H6PONSCl2", "space_group": "P-1", "property": "effective masses", "method": {"name": "r²SCAN+rVV10 without spin–orbit coupling or phonons, as the bare bands' conductivity masses, averaged over each edge's carriers at 300 K", "program": "The DFT code and BoltzTraP2 26.3.1"}, "notes": ["A carrier's mass is the harmonic mean over directions.", "The distance to the next band is the least at one k-point, among the states within 0.1 eV of the edge.", "Coordinates of k are in the reciprocal axes of the conventional cell.", "The remaining notes are on the crystal's structure and ground state.", "In a crystal of molecules, the gap in r²SCAN+rVV10 was typically 35 to 45% narrower than by G₀W₀ in our tests."], "caution": "Some of these results are doubtful; see the notes after them.", "values": {"electron_mass_mₑ": 1.9, "electron_masses_by_direction_mₑ": {"at 8° from b": 1.2, "at 24° from the normal to the bc plane": 1.6, "at 17° from [101]": 7.9}, "electron_density_of_states_mass_mₑ": 2.3, "effective_density_of_conduction_states_at_300_K_per_cm3": 8.9e+19, "conduction_bottom_at": "zone-boundary point k = (0.5, 0, 0)", "distance_to_the_next_conduction_band_eV": 0.14, "hole_mass_mₑ": 4.3, "hole_masses_by_direction_mₑ": {"at 7° from b": 1.8, "at 5° from a": 8.3, "at 3° from the normal to the ab plane": 47}, "hole_density_of_states_mass_mₑ": 6.6, "effective_density_of_valence_states_at_300_K_per_cm3": 4.3e+20, "valence_top_at": "zone-boundary point k = (0, 0.5, 0)", "distance_to_the_next_valence_band_eV": 0.05}, "structure": {"cell": {"a": 5.944, "b": 7.624, "c": 8.575, "alpha": 71.23, "beta": 79.55, "gamma": 78.34}, "sites": [["C", "2i", 0.1265, 0.2315, 0.4769], ["C", "2i", 0.2777, 0.0051, 0.7767], ["H", "2i", 0.0487, 0.7569, 0.4578], ["H", "2i", 0.1012, 0.0266, 0.8375], ["H", "2i", 0.1485, 0.3592, 0.3754], ["H", "2i", 0.172, 0.1082, 0.4328], ["H", "2i", 0.3079, 0.8886, 0.724], ["H", "2i", 0.4021, 0.9833, 0.8625], ["P", "2i", 0.3283, 0.4515, 0.8144], ["O", "2i", 0.4389, 0.8197, 0.4701], ["N", "2i", 0.2542, 0.386, 0.6718], ["S", "2i", 0.3266, 0.2088, 0.6122], ["Cl", "2i", 0.1936, 0.2642, 0.0443], ["Cl", "2i", 0.3158, 0.6702, 0.1689]], "relaxed_in": "r²SCAN+rVV10", "starting_structure": "a measured one from the Crystallography Open Database"}, "ground_state": {"method": "r²SCAN+rVV10", "program": "dft", "energy_above_hull_meV_per_atom": 305, "magnetic_order": "none"}, "notes_on_the_results": {"on_the_method": {"known_error": "We have no test on crystals of molecules or on bands as narrow as its holes', whose masses depend strongly on the functional, and whose real carriers often hop as small polarons."}}, "run_times": {"this_property": ["r²SCAN+rVV10 single point with band energies, 6 runs (28 atoms, 24 k-points): from 7 s (bands at 1 k-point) to 35 s (bands at 320 k-points) on 16 vCPUs (Intel Xeon), summing to 1.8 min.", "BoltzTraP2, band interpolation and Boltzmann transport (28 atoms, 5 bands, 486 irreducible k-points): 6 s on 4 vCPUs (AMD EPYC).", "Together these used 28 vCPU-minutes."]}}